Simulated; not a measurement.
{"material": "amorphous B₅₈Al₄₂ oxide", "nominal_atomic_percent": {"Al": 16.8, "B": 23.2, "O": 60.0}, "how_its_cells_were_made": "The learned potential PET-MAD-S 1.6 cooled 6 melts of about 100 atoms (starting temperature 3300 to 3700 K) at 92 to 100 K/ps, with its pressure corrected to DFT's, to 45% of their starting temperature, and then to 300 K in a few ps. VASP, in r²SCAN+rVV10 without spin, then relaxed each glass's atoms and volume at 0 K. Springs kept the hot anions from pairing. So fast a quench leaves more disorder than a real glass has, and the composition may really crystallise or unmix.", "cell": "Number 5 of 6. One cell's values scatter about the glass's.", "atoms_in_the_cell": {"Al": 17, "B": 23, "O": 60}, "structure": {"method": "A learned potential's quench, last relaxed in r²SCAN+rVV10 by our DFT code.", "cubic_cell_side_angstrom": 10.406, "positions_angstrom": {"Al": [[0.01, 5.98, 5.8], [9.13, 9.09, 5.47], [5.62, 5.4, 2.9], [0.63, 5.23, 2.61], [2.47, 3.44, 3.48], [8.57, 6.28, 3.06], [7.31, 6.52, 6.73], [5.28, 10.0, 3.09], [1.96, 5.16, 7.72], [7.14, 3.42, 3.84], [0.12, 8.8, 0.35], [9.48, 6.13, 8.3], [4.04, 6.97, 6.63], [4.57, 2.28, 8.84], [7.8, 8.59, 9.22], [10.09, 2.26, 3.76], [0.67, 1.42, 1.11]], "B": [[6.82, 7.86, 1.67], [2.17, 1.07, 7.93], [2.71, 10.19, 6.04], [4.7, 4.81, 10.35], [6.31, 0.42, 8.06], [5.77, 6.87, 0.22], [9.17, 0.68, 9.76], [3.19, 6.0, 4.33], [4.9, 2.44, 2.65], [6.0, 2.32, 6.39], [9.91, 0.64, 7.62], [5.05, 4.54, 7.15], [2.84, 7.49, 9.14], [1.95, 2.86, 9.57], [1.24, 3.26, 5.61], [9.59, 5.95, 0.27], [2.59, 5.72, 0.47], [1.24, 8.52, 5.26], [2.55, 9.62, 0.12], [4.81, 9.0, 0.62], [6.38, 8.38, 5.35], [2.87, 9.41, 3.83], [10.09, 10.01, 2.93]], "O": [[1.68, 8.73, 3.98], [6.85, 9.61, 8.21], [3.83, 9.97, 0.39], [9.52, 10.16, 6.73], [8.87, 5.64, 6.58], [1.4, 10.32, 0.39], [9.33, 10.0, 4.04], [9.45, 5.65, 1.63], [8.07, 7.24, 8.19], [1.76, 9.25, 6.3], [2.8, 6.82, 5.37], [7.25, 5.26, 3.66], [4.52, 5.83, 4.13], [9.93, 7.24, 10.22], [7.08, 7.64, 0.19], [0.14, 2.49, 5.43], [9.17, 9.63, 9.82], [5.68, 5.66, 9.93], [10.04, 5.84, 4.0], [9.48, 1.34, 0.46], [0.05, 7.86, 5.49], [5.84, 6.7, 1.71], [5.98, 9.27, 4.48], [6.18, 5.18, 7.0], [3.1, 0.61, 7.05], [3.82, 5.21, 7.2], [5.05, 3.09, 7.26], [2.81, 1.8, 8.96], [3.39, 7.83, 7.98], [1.49, 5.84, 1.18], [0.78, 3.43, 2.87], [1.69, 3.82, 8.73], [5.72, 3.61, 2.67], [3.29, 10.3, 4.83], [6.36, 1.08, 6.81], [2.13, 8.41, 9.97], [2.64, 6.15, 9.49], [0.85, 0.95, 7.93], [3.78, 5.23, 0.93], [7.79, 7.79, 2.6], [6.35, 2.93, 5.29], [8.52, 2.63, 3.33], [7.73, 7.99, 5.54], [0.38, 0.87, 2.78], [3.58, 2.6, 2.51], [0.68, 6.39, 7.6], [9.34, 5.07, 9.69], [9.03, 1.22, 8.52], [5.65, 1.01, 9.09], [1.14, 4.55, 6.16], [10.22, 9.04, 2.02], [3.69, 9.23, 2.82], [5.53, 1.27, 2.85], [4.57, 3.57, 9.9], [2.46, 2.9, 5.12], [1.58, 2.69, 0.41], [2.3, 5.26, 3.58], [4.73, 7.84, 10.34], [5.64, 7.57, 6.22], [5.87, 9.16, 1.55]]}}, "density": {"method": "The volume that VASP's r²SCAN+rVV10 gave after the learned potential's quench.", "known_error": "It was 4% from the measured density (root mean square) in 45 oxide glasses and dense films.", "g_per_cm3": 2.46}, "thermal_conductivity": {"method": "Calculated by the harmonic theory of Allen and Feldman, in r²SCAN+rVV10 without spin, by our plane-wave PAW DFT code. That relaxed the cell's atoms again at its volume, to 0.003 eV/Å, and found its force constants by perturbation theory, at 500 eV and Γ. They were interpolated to 4×4×4 wavevectors, with the long-ranged forces of the Born charges. A mode's diffusivity sums its couplings to the others by the heat flux, and we gave that sum's delta function a Gaussian's standard deviation of 1.8 meV, which is four spacings of the lower half of the modes. The modes have Bose–Einstein statistics, and the structure is frozen at every temperature. Anharmonicity, the long free paths of sound waves, any electrons' heat and a film's interfaces are left out.", "known_error": "It usually reads low, and it failed its check on films. For about 55 bulk oxide glasses at room temperature, it gave a median 0.8 of the measured value, and 0.65 to 1.1 for eight in ten. About a quarter of those were measured as diffusivities, which we multiplied by our own heat capacities. For 19 oxide and nitride films the median was 0.8 too, but that range was 0.5 to 1.6, and it predicted the changes between one laboratory's films no better than assuming none. In–Zn and In–Ga–Zn oxides read 0.45 to 0.75, and no oxide of Hf or Zr could be checked. Other temperatures are nearly unchecked, and the cold values can be much lower still, as Si₃N₄'s was at 100 K.", "at_300_k_w_per_m_k": 0.849, "along_x_y_and_z_at_300_k_w_per_m_k": [0.844, 0.81, 0.895], "by_temperature_w_per_m_k": {"100 K": 0.395, "150 K": 0.56, "200 K": 0.684, "250 K": 0.778, "300 K": 0.849, "400 K": 0.948, "500 K": 1.01, "600 K": 1.05}}, "dielectric_response": {"method": "Perturbation theory in r²SCAN+rVV10 by our DFT code, on a shifted 2×2×2 mesh, with the ions' part from the harmonic modes at Γ. One soft mode can dominate that part in a cell.", "known_error": "These weren't themselves checked against measurements. In 356 oxide cells both constants were a median 2% above those of a method in VASP, whose static constant erred by about 25% against measured oxides. That one was 1.6 to 1.8 times too high for five of nine films with much La or Zr, and only 0.4 to 0.6 of the four highest measured constants, those of Nb₂O₅, SrTa₂O₆, LaLuO₃ and a bismuth borate.", "electronic_dielectric_constant": 2.46, "static_dielectric_constant": 5.57, "mean_born_charges_e": {"Al": 2.79, "B": 2.19, "O": -1.63}}, "run_times": ["r²SCAN+rVV10 relaxation, perturbation theory with a field and Allen–Feldman sums in our DFT code (100 atoms): 323 s on 16 vCPUs (AMD EPYC)."]}